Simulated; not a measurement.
{"material": "amorphous Ge₄₈Te₃₄Se₁₈", "family": "selector and phase-change alloys", "design": {"base": "Ge", "second": "Te", "second_percent": 34, "third": "Se", "third_percent": 18, "fourth": null, "fourth_percent": 0}, "nominal_atomic_percent": {"Ge": 48.0, "Se": 18.0, "Te": 34.0}, "method": "One cell of this glass, which learned potentials quenched from the melt and DFT then relaxed. One cell's values scatter about the glass's. The melts were cooled under a load, which was chosen to bring six trial glasses near their measured densities. So fast a quench leaves more disorder than a real glass has, and the composition may really crystallise or unmix. The cells were relaxed in r²SCAN+rVV10 at one k-point, without spin, first by VASP and then more tightly by our DFT code, which moved this cell's atoms by up to 0.19 Å. The density, the neighbours, the spectrum and HSE06's levels are our DFT code's, of the cells as it left them. The moduli, the formation energy and any dielectric constant are VASP's, of the cells as VASP had left them. A cell counts as relaxed if no force is over 0.15 eV/Å. A learned potential proposes how the ions follow a strain or a field, and directions in which it slides are pinned. That can leave one cell's modulus a fifth too high. The moduli are Voigt's averages, an upper bound. Neighbours are counted within 0.4 Å of the sum of their covalent radii but not across four-membered rings, and their means are over the atoms. The mean bond length averages each kind of bond's median. The formation energy is from the elements' crystals and molecules, whose runs had their own cutoff and k-meshes, with no correction. The electrons' responses are plain r²SCAN's. The spectrum is our DFT code's, of independent electrons on a 2×2×2 mesh, with the empty bands raised by HSE06's shift. Tauc's line is fitted where α is 100,000 to 400,000 per cm. The index is at 1550 nm, from that spectrum alone. The index leaves out the defects' absorption, below the Tauc gap or under 0.25 eV in r²SCAN. A nearly gapless cell's index can be a fifth from the others'. In plain r²SCAN this cell's gap is 0.25 eV at Γ, but it has none on the spectrum's mesh, so a gap at Γ overstates its band gap.", "check_against_measurements": {"summary": "Against measurements on chalcogenide films and glasses, this method's mean error, and its root-mean-square error in a change, were: density 3% low and 4% (32 cases, and 1 with no value); Young's modulus 14% low and 20% (32 cases); index 7% high and 11% (18 cases); dielectric constant κ 4% high and 24% (8 cases, and 2 with no value); Tauc gap 22% low and 29% (27 cases). Over amorphous materials of all sorts, they were 1% high and 2% for 50 bond lengths, and 1% high and 13% for 53 coordination numbers. Between like materials the Tauc gap did no better than predicting no change. There were too few cases to judge dielectric constant κ. No formation energy or thermal conductivity was compared. The check didn't have our DFT code's relaxation, spectra and levels, so the errors with those are untested.", "properties": {"density": {"bar": "met", "least_change_taken_as_resolved": "10%"}, "Young's modulus": {"bar": "missed, with an error in a change of 20%, against a bar of 13% and 44% for predicting no change", "least_change_taken_as_resolved": "22%"}, "refractive index": {"bar": "missed, with an error in a change of 11%, against a bar of 3.5% and 22% for predicting no change", "least_change_taken_as_resolved": "13%"}, "mean bond length": {"bar": "missed, with an error in a change of 2.7% among films, against a bar of 2% and 22% for predicting no change", "least_change_taken_as_resolved": "4%"}, "mean coordination number": {"bar": "missed, with an error in a change of 13% (15% among films), against a bar of 10% and 69% for predicting no change", "least_change_taken_as_resolved": "17%"}}, "failed": {"Tauc gap, between like materials": "an error in a change of 29%, against a bar of 9% and 24% for predicting no change"}}, "atoms_in_the_cell": {"Ge": 48, "Se": 18, "Te": 34}, "density_g_per_cm3": 5.359, "youngs_modulus_gpa": null, "mean_coordination": 2.94, "mean_bond_length_angstrom": 2.635, "formation_energy_ev_per_atom": -0.003, "refractive_index": 4.378, "tauc_gap_ev": 0.545, "bulk_modulus_gpa": null, "shear_modulus_gpa": null, "hse06_gap_between_levels_at_gamma_ev": 0.354, "failures": ["It gave no response to a field. As VASP had left it, its gap in r²SCAN is under 0.25 eV, which is too narrow for a finite field."], "structure_from_the_learned_potential": {"cubic_cell_side_angstrom": 14.165, "positions_angstrom": {"Ge": [[10.738, 11.949, 4.504], [1.684, 13.079, 8.206], [6.484, 14.045, 12.895], [7.884, 12.531, 9.756], [7.094, 0.174, 4.843], [5.745, 2.488, 9.825], [0.218, 7.074, 6.604], [13.24, 8.696, 14.02], [1.898, 10.094, 10.544], [0.608, 5.098, 13.692], [9.48, 6.431, 5.635], [5.786, 7.576, 0.823], [7.469, 10.406, 6.995], [11.523, 9.082, 6.103], [5.495, 1.906, 1.16], [12.374, 11.575, 11.488], [1.928, 2.45, 7.557], [8.392, 6.143, 13.541], [8.918, 4.167, 10.615], [1.199, 13.725, 12.371], [2.963, 8.182, 4.476], [12.568, 3.707, 2.326], [13.622, 13.641, 5.55], [5.606, 9.795, 10.163], [6.364, 11.968, 0.266], [4.493, 13.985, 4.903], [10.015, 10.783, 0.414], [6.957, 2.914, 7.673], [14.094, 1.019, 8.937], [3.135, 4.277, 6.237], [3.803, 10.886, 2.14], [12.931, 13.101, 1.328], [10.729, 2.247, 8.086], [2.714, 5.584, 9.383], [2.415, 8.251, 12.24], [3.02, 13.748, 0.371], [9.522, 0.783, 1.54], [2.347, 0.448, 3.619], [11.252, 5.172, 4.234], [9.443, 9.184, 10.033], [3.333, 7.604, 0.349], [2.519, 11.02, 6.928], [7.327, 0.592, 10.653], [12.789, 5.217, 7.558], [8.604, 9.427, 2.477], [8.969, 4.906, 2.539], [6.686, 3.748, 5.357], [13.913, 1.784, 1.007]], "Se": [[12.682, 7.309, 4.7], [11.913, 3.606, 5.982], [2.167, 8.788, 2.105], [11.205, 9.341, 12.822], [0.012, 2.919, 13.0], [6.107, 8.999, 2.669], [13.312, 0.027, 11.096], [7.065, 8.174, 13.104], [7.678, 1.599, 14.129], [8.752, 4.414, 8.217], [5.921, 11.839, 8.595], [5.169, 13.598, 1.952], [4.14, 11.113, 13.751], [2.234, 1.843, 1.61], [9.23, 8.781, 5.07], [4.456, 1.226, 13.048], [7.154, 6.065, 5.091], [12.264, 0.096, 7.626]], "Te": [[3.272, 9.048, 8.53], [9.88, 7.22, 1.44], [13.4, 6.094, 1.437], [10.77, 7.111, 7.972], [4.281, 6.874, 11.119], [4.436, 3.273, 4.223], [8.14, 0.58, 7.241], [10.482, 3.354, 0.706], [3.793, 0.515, 7.453], [11.697, 0.195, 3.768], [10.637, 13.345, 13.773], [0.644, 1.854, 4.993], [0.115, 6.992, 11.847], [3.049, 5.03, 0.396], [7.241, 8.211, 8.697], [9.737, 1.673, 10.928], [6.527, 4.318, 11.529], [0.151, 11.406, 13.378], [1.366, 12.396, 2.702], [4.738, 5.724, 7.621], [8.185, 12.292, 3.582], [1.559, 5.722, 4.704], [3.138, 2.984, 10.148], [10.314, 6.124, 11.515], [8.184, 2.331, 3.781], [11.969, 10.595, 2.36], [2.92, 12.557, 10.574], [8.003, 10.918, 11.783], [6.381, 5.088, 1.406], [0.863, 9.772, 5.33], [9.802, 11.47, 8.256], [4.549, 11.299, 5.255], [13.695, 10.218, 9.512], [12.777, 3.59, 9.648]]}}, "structure_relaxed_by_dft": {"cubic_cell_side_angstrom": 14.202, "positions_angstrom": {"Ge": [[10.794, 11.896, 4.471], [1.621, 13.083, 8.224], [6.511, 14.051, 12.975], [7.895, 12.578, 9.718], [7.102, 0.197, 4.801], [5.772, 2.438, 9.923], [0.061, 7.126, 6.645], [13.321, 8.933, 14.101], [1.974, 10.147, 10.507], [0.665, 5.165, 13.626], [9.44, 6.464, 5.614], [5.86, 7.61, 0.809], [7.408, 10.447, 6.966], [11.503, 9.106, 6.081], [5.592, 1.909, 1.245], [12.43, 11.678, 11.524], [1.911, 2.349, 7.615], [8.462, 6.13, 13.563], [8.925, 4.128, 10.719], [1.297, 13.912, 12.376], [2.948, 8.166, 4.491], [12.76, 3.67, 2.376], [13.594, 13.576, 5.591], [5.617, 9.912, 10.205], [6.417, 11.97, 0.288], [4.501, 14.042, 4.887], [10.145, 10.787, 0.408], [6.906, 2.885, 7.731], [14.03, 1.15, 8.886], [3.034, 4.305, 6.33], [3.77, 10.846, 2.12], [13.034, 13.088, 1.343], [10.616, 2.207, 8.136], [2.647, 5.459, 9.546], [2.434, 8.33, 12.243], [3.087, 13.818, 0.456], [9.553, 0.813, 1.531], [2.322, 0.463, 3.676], [11.174, 5.187, 4.171], [9.469, 9.278, 9.957], [3.41, 7.632, 0.299], [2.481, 11.049, 6.895], [7.333, 0.565, 10.716], [12.686, 5.119, 7.395], [8.667, 9.492, 2.462], [9.117, 4.908, 2.46], [6.678, 3.783, 5.427], [14.056, 1.803, 0.967]], "Se": [[12.633, 7.303, 4.671], [11.592, 3.516, 5.93], [2.156, 8.715, 2.086], [11.351, 9.48, 12.752], [0.035, 2.968, 13.008], [6.175, 9.13, 2.604], [13.483, 0.188, 11.069], [7.153, 8.187, 13.13], [7.73, 1.599, 14.152], [8.748, 4.355, 8.326], [5.908, 11.909, 8.56], [5.25, 13.616, 2.018], [4.158, 11.2, 13.771], [2.345, 1.902, 1.711], [9.19, 8.821, 5.095], [4.523, 1.242, 13.2], [7.064, 6.125, 5.397], [12.264, 0.056, 7.667]], "Te": [[3.298, 9.074, 8.467], [10.003, 7.252, 1.371], [13.668, 6.025, 1.511], [10.734, 7.117, 7.917], [4.278, 6.957, 11.064], [4.386, 3.29, 4.346], [8.202, 0.597, 7.187], [10.623, 3.315, 0.735], [3.784, 0.479, 7.447], [11.664, 0.124, 3.842], [10.709, 13.397, 13.834], [0.563, 1.788, 5.088], [0.133, 7.105, 11.821], [3.155, 5.049, 0.047], [7.221, 8.27, 8.747], [9.758, 1.616, 10.999], [6.525, 4.271, 11.618], [0.236, 11.57, 13.394], [1.376, 12.428, 2.832], [4.705, 5.543, 7.805], [8.193, 12.205, 3.723], [1.457, 5.73, 4.795], [3.154, 2.816, 10.328], [10.349, 6.092, 11.558], [8.138, 2.407, 3.728], [12.128, 10.501, 2.276], [2.98, 12.61, 10.552], [8.029, 10.959, 11.738], [6.372, 5.189, 1.656], [0.839, 9.716, 5.315], [9.777, 11.534, 8.167], [4.513, 11.369, 5.267], [13.8, 10.403, 9.503], [12.726, 3.603, 9.604]]}}, "structure_as_vasp_had_left_it": {"cubic_cell_side_angstrom": 14.22, "positions_angstrom": {"Ge": [[10.786, 11.891, 4.488], [1.613, 13.142, 8.179], [6.537, 14.08, 12.962], [7.895, 12.595, 9.73], [7.105, 0.188, 4.827], [5.774, 2.459, 9.903], [0.11, 7.149, 6.651], [13.27, 8.847, 14.119], [1.942, 10.161, 10.496], [0.654, 5.164, 13.657], [9.489, 6.49, 5.65], [5.866, 7.605, 0.801], [7.401, 10.469, 6.977], [11.549, 9.142, 6.065], [5.593, 1.911, 1.22], [12.422, 11.637, 11.59], [1.849, 2.433, 7.647], [8.478, 6.133, 13.596], [8.94, 4.145, 10.717], [1.221, 13.816, 12.471], [2.978, 8.174, 4.48], [12.74, 3.696, 2.389], [13.614, 13.632, 5.657], [5.609, 9.93, 10.212], [6.43, 12.003, 0.26], [4.483, 14.124, 4.884], [10.133, 10.786, 0.424], [6.948, 2.923, 7.726], [14.07, 1.017, 9.007], [3.064, 4.301, 6.334], [3.799, 10.885, 2.157], [13.048, 13.044, 1.375], [10.693, 2.188, 8.173], [2.692, 5.509, 9.482], [2.43, 8.337, 12.229], [3.121, 13.795, 0.431], [9.571, 0.798, 1.513], [2.299, 0.501, 3.659], [11.204, 5.187, 4.228], [9.474, 9.281, 9.963], [3.412, 7.663, 0.278], [2.481, 11.086, 6.859], [7.348, 0.581, 10.7], [12.752, 5.141, 7.484], [8.654, 9.503, 2.462], [9.131, 4.903, 2.482], [6.715, 3.779, 5.408], [14.095, 1.804, 1.008]], "Se": [[12.667, 7.293, 4.684], [11.707, 3.54, 5.977], [2.174, 8.739, 2.075], [11.296, 9.421, 12.796], [0.036, 2.964, 13.047], [6.164, 9.116, 2.61], [13.403, 0.13, 11.241], [7.174, 8.191, 13.149], [7.749, 1.611, 14.152], [8.788, 4.388, 8.326], [5.904, 11.943, 8.562], [5.279, 13.64, 2.02], [4.135, 11.299, 13.772], [2.34, 1.941, 1.684], [9.224, 8.836, 5.095], [4.524, 1.214, 13.176], [7.134, 6.124, 5.324], [12.249, 0.024, 7.736]], "Te": [[3.287, 9.117, 8.452], [10.006, 7.247, 1.403], [13.681, 6.045, 1.523], [10.776, 7.183, 7.94], [4.295, 6.988, 11.055], [4.414, 3.29, 4.335], [8.246, 0.622, 7.19], [10.631, 3.324, 0.731], [3.738, 0.538, 7.441], [11.681, 0.101, 3.869], [10.734, 13.389, 13.836], [0.542, 1.823, 5.06], [0.128, 7.076, 11.833], [3.153, 5.074, 0.024], [7.218, 8.281, 8.754], [9.781, 1.628, 11.006], [6.535, 4.28, 11.612], [0.224, 11.458, 13.457], [1.398, 12.452, 2.815], [4.757, 5.612, 7.743], [8.201, 12.231, 3.707], [1.503, 5.746, 4.793], [3.168, 2.885, 10.325], [10.358, 6.103, 11.581], [8.142, 2.374, 3.705], [12.121, 10.483, 2.29], [2.911, 12.648, 10.552], [8.014, 10.975, 11.752], [6.374, 5.179, 1.658], [0.849, 9.735, 5.279], [9.781, 11.546, 8.184], [4.536, 11.42, 5.256], [13.764, 10.354, 9.539], [12.758, 3.576, 9.657]]}}, "notes_on_the_results": {"why_null": "Values of youngs_modulus_gpa, bulk_modulus_gpa and shear_modulus_gpa that aren't known to be sound are left out."}, "run_times": ["melt and quench on a learned NEP in LAMMPS, and an anneal on PET-MAD-S 1.6, 6 runs (100 atoms): 1,032 to 2,513 s each on 4 vCPUs (AMD EPYC).", "r²SCAN+rVV10 relaxation in our DFT code, 6 runs (100 atoms): 74 to 270 s each on 8 vCPUs (AMD EPYC, Intel Xeon).", "r²SCAN optical spectrum and HSE06 levels in our DFT code, 6 runs (100 atoms): 125 to 260 s each on 16 vCPUs (AMD EPYC, Intel Xeon)."]}